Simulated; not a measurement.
{"formula": "Rb3RuOF5", "space_group": "I4mm", "property": "orbital make-up of the electronic states", "method": {"name": "r²SCAN, with Löwdin's projections of the states", "program": "our DFT code", "known_error": "In our tests on 61 crystals, our DFT code and VASP agreed within 0.05 eV on a centre and 1 point on a share nine times in ten, but another choice of orbitals often changes a share by 10 to 60% of itself, and typically moves a centre by 0.1 eV, or by 0.3 for an early metal's d and 0.7 for a metal's p."}, "notes": ["Our DFT code projects the states on free atoms' orbitals, made orthogonal by Löwdin's method, and our own script averages over energy, so counts and shares are approximate.", "A shell's centre is the mean energy of the middle 80% of its filled states, over all its element's atoms, and its marks are the means around their 10% and 90% points. Its count includes its share of the bonds, so a formally empty shell has one too.", "What a shell has below the lowest energy that is counted, as in the 2s bands of N, O and F, is left out, so its count can be short.", "Energies are from the valence-band top, and states are counted down to −12 eV, or −17 for Rb 4p. A shell may have gaps between its marks, so its centre is a mean and needn't be a level. Weight in a distant band can pull a mark far out, and the centre too.", "The shares of the highest filled and the lowest empty state are means over any states that are degenerate with them. Those within 0.3 eV can differ, since a flatter band nearby can outweigh that state.", "The rest of the states lies in shells that aren't named, such as most elements' outer s, or in no orbital, as between the atoms. Most metals' empty p shells aren't projected on, so their neighbours' counts and shares take in part of that weight.", "These states are calculated without spin–orbit coupling, which would split Rb 4p.", "The remaining notes are on the crystal's structure and ground state.", "r²SCAN can choose the wrong magnetic order, or give one to a crystal that really has none."], "caution": "The crystal's structure or ground state is in some doubt; see the notes after the results.", "values": {"filled_shells": {"Rb 4p": {"electrons_per_atom": 6.0, "centre_eV": -10.79, "lower_mark_eV": -11.1, "upper_mark_eV": -10.0}, "Ru 4d": {"electrons_per_atom": 5.8, "centre_eV": -3.28, "lower_mark_eV": -6.5, "upper_mark_eV": -0.2}, "O 2p": {"electrons_per_atom": 4.8, "centre_eV": -3.32, "lower_mark_eV": -5.8, "upper_mark_eV": -1.0}, "F 2p": {"electrons_per_atom": 5.7, "centre_eV": -4.85, "lower_mark_eV": -6.3, "upper_mark_eV": -3.7}}, "shares_within_0.3_eV_of_the_valence_band_top_percent": {"Ru 4d": 78, "F 2p": 20, "the rest": 2}, "shares_within_0.3_eV_of_the_conduction_band_bottom_percent": {"Ru 4d": 62, "O 2p": 26, "F 2p": 7, "the rest": 5}, "shares_of_the_highest_filled_state_percent": {"Ru 4d": 78, "F 2p": 21, "the rest": 1}, "shares_of_the_lowest_empty_state_percent": {"Ru 4d": 63, "O 2p": 24, "F 2p": 6, "the rest": 6}}, "structure": {"cell": {"a": 6.488, "c": 9.094}, "sites": [["Rb", "2a", 0, 0, 0], ["Rb", "4b", 0, 0.5, 0.2459], ["Ru", "2a", 0, 0, 0.4884], ["O", "2a", 0, 0, 0.2936], ["F", "2a", 0, 0, 0.7127], ["F", "8c", 0.2169, 0.2169, 0.5013]], "relaxed_in": "r²SCAN", "starting_structure": "a calculated one from the Open Quantum Materials Database"}, "ground_state": {"method": "r²SCAN", "program": "our DFT code", "energy_above_hull_meV_per_atom": 36, "magnetic_order": "antiferromagnetic"}, "notes_on_the_results": {"notes": ["The highest energy at which Rb 4p holds most of the states is −10.05 eV, and the next band begins 3.25 eV above that.", "The remaining notes are on the crystal's structure and ground state.", "Without a U, the gap in r²SCAN of a compound with moments on an open d shell can be several times too narrow.", "The ground state leaves out spin–orbit coupling, which is strong on Ru, and can change or remove the moments, and with them the order and any gap."]}, "run_times": {"this_property": ["Our DFT code, r²SCAN single point with density of states (20 atoms, 48 k-points, 486-point k-mesh for the density of states, spin-polarised): 62 s on 16 vCPUs (Intel Xeon)."]}}